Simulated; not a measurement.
{"formula": "PrCuIn", "space_group": "P-62m", "property": "Raman spectrum", "method": {"name": "harmonic modes at Γ, from force constants by perturbation theory in r²SCAN", "program": "Our DFT code, with our own scripts for the modes and their symmetries", "known_error": "In our tests on 8 metals, half of 23 measured Raman lines were met within 2.1%, but three were 13 to 15% off."}, "notes": ["The lines' areas aren't calculated.", "The k-points can move a metal's low modes far: in our tests a denser mesh raised one by half in one metal, and made a large imaginary one real in another.", "Our tests of these vibrations against measurement had no crystal with a partly filled 4f shell in the core.", "The remaining notes are on the crystal's structure and ground state.", "Pr is calculated as trivalent, with its 4f electrons held in the core, so their moment and levels are left out. Its PAW file is pslibrary's, regenerated with an added f projector that was set by agreement with VASP."], "caution": "Some of these results are doubtful; see the notes after them.", "values": {"lines_allowed_by_symmetry": 10, "strongest_line_cm-1": null, "strongest_line_percent_of_area": null, "strongest_line_efficiency_1e-9_per_cm_per_sr": null, "total_efficiency_1e-9_per_cm_per_sr": null, "lines": [{"frequency_cm-1": 80, "symmetry": "E′", "kinetic_energy_and_motion": "Pr 62%, Cu 22%, In 16%"}, {"frequency_cm-1": 82, "symmetry": "E″", "kinetic_energy_and_motion": "Pr 92%"}, {"frequency_cm-1": 84, "symmetry": "A1′", "kinetic_energy_and_motion": "Pr 81%, In 19%"}, {"frequency_cm-1": 103, "symmetry": "E′", "kinetic_energy_and_motion": "In 69%, Cu 28%"}, {"frequency_cm-1": 104, "symmetry": "E″", "kinetic_energy_and_motion": "In 92%"}, {"frequency_cm-1": 121, "symmetry": "E′", "kinetic_energy_and_motion": "Cu 59%, Pr 34%"}, {"frequency_cm-1": 125, "symmetry": "E′", "kinetic_energy_and_motion": "Cu 88%"}, {"frequency_cm-1": 135, "symmetry": "E′", "kinetic_energy_and_motion": "Cu 64%, In 36%"}, {"frequency_cm-1": 137, "symmetry": "A1′", "kinetic_energy_and_motion": "In 81%, Pr 19%"}, {"frequency_cm-1": 138, "symmetry": "E′", "kinetic_energy_and_motion": "Pr 50%, In 30%, Cu 20%"}], "optical_modes_by_where_symmetry_allows_them": {"Raman": "2A1′ + 2E″", "infrared": "3A2″", "Raman and infrared": "6E′", "neither Raman nor infrared": "A1″ + 2A2′"}}, "structure": {"cell": {"a": 7.534, "c": 4.183}, "sites": [["Pr", "3f", 0.4144, 0, 0], ["Cu", "1a", 0, 0, 0], ["Cu", "2d", "1/3", "2/3", 0.5], ["In", "3g", 0.7558, 0, 0.5]], "relaxed_in": "r²SCAN", "starting_structure": "a calculated one from the Materials Project"}, "ground_state": {"method": "r²SCAN", "program": "our DFT code", "energy_above_hull_meV_per_atom": 0, "magnetic_order_without_4f_moments": "none"}, "notes_on_the_results": {"notes": ["In r²SCAN the crystal has no gap, so any laser would be in resonance.", "A separate calculation of its harmonic spectrum, by frozen waves, found no imaginary mode at its own wavevectors."]}, "run_times": {"this_property": ["Our DFT code, r²SCAN DFPT Γ-point phonons with their ground state (9 atoms, 588 k-points): 14 min on 16 vCPUs (AMD EPYC)."]}}